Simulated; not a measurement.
{"formula": "PrHoH2Br4", "space_group": "P-6m2", "property": "relaxed structure and formation energy", "method": {"name": "r²SCAN+rVV10", "program": "our DFT code", "known_error": "On layered crystals in our tests, it missed measured formation enthalpies by 0.08 eV per atom and volumes by 1.9% on average. Its competing phases and elements may have used any of our builds. Put on one zero, their energies agreed within 0.13 meV per atom in nine of ten, but about one magnetic run in fifty ended in another state."}, "notes": ["A learned potential took the relaxation's first steps, and DFT finished it. No distortion of lower symmetry was looked for, except any that an order of spins or orbitals brings, so the crystal may be unstable against one.", "The hull is built from a list of measured and predicted phases of these elements, in the same method. Most of those were relaxed by a learned potential and then loosely by DFT, which in a few left the potential's cell as it was.", "The formation energy leaves out zero-point energy, which matters with so much hydrogen.", "A label such as H1 counts that element's sites, in the structure's order.", "Our list of phases has no other structure of this formula, so none was compared.", "Pr and Ho are calculated as trivalent, with their 4f electrons held in the core, so those moments and levels are left out. Their PAW files are pslibrary's, regenerated with an added f projector that was set by agreement with VASP.", "Holding 4f in the core leaves false steps in formation energy from one lanthanide to the next. The energy above the hull mostly cancels these steps. A frozen 4f shell overstates the lanthanides' contraction. In our r²SCAN tests against measured cells, insulators' volumes were typically 2% too large with Pr or Nd and 1 to 2% too small with Dy to Tm, against 0.5% too large with Y, La or Lu.", "The gap in r²SCAN+rVV10 is usually too narrow, but the 4f levels that are left out, above all Pr's and Tb's, can really lie inside a wide gap, and make the real one narrower still."], "structure": {"cell": {"a": 3.901, "c": 14.003}, "sites": [["Pr", "1a", 0, 0, 0], ["Ho", "1b", 0, 0, 0.5], ["H", "1c", "1/3", "2/3", 0], ["H", "1f", "2/3", "1/3", 0.5], ["Br", "2h", "1/3", "2/3", 0.3671], ["Br", "2i", "2/3", "1/3", 0.1429]], "relaxed_in": "r²SCAN+rVV10", "before_relaxation": {"source": "a calculated one from the Open Quantum Materials Database", "space_group": "P-6m2", "cell": {"a": 3.925, "c": 14.872}, "sites": [["Pr", "1a", 0, 0, 0], ["Ho", "1b", 0, 0, 0.5], ["H", "1c", "1/3", "2/3", 0], ["H", "1f", "2/3", "1/3", 0.5], ["Br", "2h", "1/3", "2/3", 0.3742], ["Br", "2i", "2/3", "1/3", 0.1342]]}}, "values": {"formation_energy_eV_per_atom": -1.746, "energy_above_hull_meV_per_atom": 16, "band_gap_eV": 3.8, "gap_is_direct": false, "least_direct_gap_eV": 3.86, "density_g_per_cm3": 5.65, "volume_Å3_per_atom": 23.07, "magnetic_order_without_4f_moments": "none", "dimensions_of_bonding": 2, "is_polar": false, "nearest_neighbours_Å": {"Ho–H": 2.25, "Pr–H": 2.25, "Ho–Br": 2.92, "Pr–Br": 3.01}, "neighbours": {"Pr": "3 H at 2.25 Å and 6 Br at 3.01 Å [PrH₃Br₆ tricapped trigonal prism]", "Ho": "3 H at 2.25 Å and 6 Br at 2.92 Å", "H1": "3 Pr at 2.25 Å", "H2": "3 Ho at 2.25 Å", "Br1": "3 Ho at 2.92 Å", "Br2": "3 Pr at 3.01 Å"}, "shortest_distances_of_other_pairs_Å": {"Pr–Pr": 3.9, "Ho–Ho": 3.9}, "lowest_mixture_of_other_formulas": [{"formula": "HoHBr2", "space_group": "P6_3/mmc", "share_of_atoms": 0.5, "formation_energy_eV_per_atom": -1.763, "structure_is_by_analogy": true}, {"formula": "PrHBr2", "space_group": "P6_3/mmc", "share_of_atoms": 0.5, "formation_energy_eV_per_atom": -1.762, "structure_is_by_analogy": true}], "energy_above_that_mixture_meV_per_atom": 16}, "notes_on_the_results": {"notes": ["Through its 3 H and 6 Br, Pr shares faces with 6 Pr. Through its 3 H and 6 Br, Ho shares faces with 6 Ho.", "The strongest bonds, judged by their lengths, form layers, and the shortest contact between those is Br–Br at 3.86 Å.", "The formation energy is relative to double hcp Pr, hcp Ho (taken without spin, though weak 5d moments would lower that metal by about 20 meV per atom in r²SCAN with 4f frozen), H₂ molecules and solid Br₂.", "No moments survive from a start with parallel spins.", "The band gap is indirect, from Γ to a point near k = (0.09, 0.09, 0). At their nearest, the two edges' k-points lie 0.29 Å⁻¹ apart. The least direct gap lies at a point near k = (0.09, 0, 0). Here k is in the reciprocal axes of the conventional cell."]}, "run_times": {"relaxation_and_ground_state": ["The learned potential PET-OMat, first guess at the structure, which DFT may not use (8 atoms): 9 s on 4 vCPUs (AMD EPYC).", "Our DFT code, r²SCAN+rVV10 single point (8 atoms, 72 k-points, spin-polarised): 16 s on 4 vCPUs (Intel Xeon).", "Our DFT code, r²SCAN+rVV10 relaxation, 2 runs (8 atoms, 72 k-points): 7 s (2 steps) and 29 s (7 steps) on 4 vCPUs.", "Our DFT code, r²SCAN+rVV10 relaxation (8 atoms, 300 k-points, 2 steps): 9 s on 16 vCPUs (Intel Xeon).", "Our DFT code, r²SCAN+rVV10 single point with band energies, 2 runs (8 atoms, 72 k-points): 11 s (bands at 21 k-points) and 16 s (bands at 57 k-points) on 4 vCPUs (Intel Xeon).", "Together these used 8.3 vCPU-minutes."]}}